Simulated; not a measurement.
{"material": "amorphous Co₈₅Nb₁₀Zr₅", "nominal_atomic_percent": {"Co": 85, "Nb": 10, "Zr": 5}, "how_its_cells_were_made": "The learned potential PET-OMat-S 1.0 cooled 4 melts of about 100 atoms (starting temperature 1600 to 1900 K) at 13 to 15 K/ps, with its pressure corrected to DFT's, to 45% of their starting temperature, and then to 300 K in a few ps. VASP, in r²SCAN at one k-point, with collinear spin from a ferromagnetic start, then relaxed each glass's atoms and volume at 0 K. So fast a quench leaves more disorder than a real glass has, and the composition may really crystallise or unmix.", "cell": "Number 3 of 4. One cell's values scatter about the glass's.", "atoms_in_the_cell": {"Co": 84, "Nb": 10, "Zr": 5}, "structure": {"method": "A learned potential's quench, relaxed in r²SCAN by VASP.", "cubic_cell_side_angstrom": 10.633, "positions_angstrom": {"Co": [[7.57, 10.24, 2.78], [5.31, 3.72, 7.14], [2.33, 7.2, 3.29], [0.94, 9.93, 6.13], [8.13, 8.78, 9.58], [6.89, 6.32, 1.62], [3.78, 5.67, 6.73], [3.81, 5.69, 9.45], [0.21, 9.19, 10.17], [8.14, 4.13, 1.81], [9.0, 9.66, 0.98], [5.7, 9.42, 9.67], [7.78, 3.39, 4.13], [6.8, 8.71, 1.08], [6.61, 1.72, 2.65], [0.16, 2.4, 8.35], [0.77, 4.14, 6.71], [1.82, 6.1, 7.91], [6.74, 8.38, 7.62], [3.82, 4.15, 1.0], [8.43, 7.3, 5.41], [2.09, 9.45, 1.54], [5.36, 2.28, 0.58], [4.43, 0.67, 9.44], [8.27, 5.21, 10.39], [0.74, 0.07, 8.38], [1.43, 3.12, 4.41], [4.12, 1.77, 7.16], [6.94, 0.36, 0.23], [10.27, 10.5, 2.63], [0.35, 0.98, 4.61], [2.8, 3.74, 7.78], [1.35, 8.44, 8.06], [3.05, 1.87, 0.52], [5.74, 5.88, 8.06], [4.64, 6.22, 2.63], [4.07, 6.81, 4.77], [10.03, 4.96, 4.83], [5.79, 4.93, 0.02], [1.28, 9.35, 3.89], [1.54, 1.75, 6.58], [1.79, 5.73, 5.29], [2.4, 1.62, 8.9], [6.31, 1.83, 8.8], [7.02, 4.13, 8.77], [4.69, 9.01, 5.68], [9.75, 2.77, 5.71], [0.09, 7.38, 4.57], [9.75, 4.54, 8.47], [5.37, 4.83, 5.04], [2.9, 10.31, 7.42], [2.37, 8.08, 5.81], [9.77, 3.15, 10.56], [8.6, 8.14, 3.07], [9.54, 9.55, 4.73], [3.17, 4.64, 3.49], [5.6, 0.16, 4.22], [7.47, 2.76, 0.04], [4.41, 3.27, 9.37], [1.85, 0.95, 2.72], [7.3, 9.58, 5.55], [5.13, 2.53, 4.67], [7.52, 10.55, 8.04], [8.65, 1.12, 4.17], [8.74, 7.3, 0.69], [10.36, 6.35, 6.79], [2.02, 7.44, 10.24], [3.31, 3.55, 5.58], [2.68, 9.83, 9.94], [6.42, 7.1, 9.88], [0.91, 5.32, 3.09], [8.47, 2.52, 8.06], [1.73, 3.36, 1.93], [9.22, 5.91, 2.86], [10.43, 5.23, 0.92], [3.8, 2.3, 2.8], [5.34, 10.43, 7.3], [7.18, 5.83, 3.89], [8.7, 1.41, 1.55], [3.6, 9.1, 3.53], [6.06, 6.97, 5.98], [9.56, 0.66, 6.69], [8.14, 6.57, 8.24], [2.36, 5.9, 1.3]], "Nb": [[5.75, 4.03, 2.58], [0.69, 1.07, 0.44], [6.04, 8.21, 3.51], [9.46, 8.81, 7.33], [3.17, 0.62, 4.93], [10.35, 6.82, 9.43], [0.27, 7.72, 1.79], [10.11, 2.97, 2.83], [4.36, 7.65, 0.8], [9.19, 0.65, 9.59]], "Zr": [[1.59, 4.15, 9.98], [6.98, 1.65, 6.11], [4.65, 10.56, 1.65], [4.03, 8.01, 8.2], [7.9, 4.79, 6.35]]}}, "density": {"method": "The volume that VASP's r²SCAN gave after the learned potential's quench.", "known_error": "Against 31 measured amorphous metals it was 3% high on average, and its root-mean-square error in a change was 9%.", "g_per_cm3": 8.75}}